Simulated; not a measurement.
{"formula": "BiCu3Ni4O12", "space_group": "Im-3", "property": "magnetic ground state among collinear orders", "method": {"name": "r²SCAN+U (U = 2.4 eV on Ni)", "program": "dft", "known_error": "On oxides and halides with a U in our tests, it told rightly whether a magnet has a net moment or is an antiferromagnet in 158 of 184, missed measured ordered moments by 0.3 μB on average, and gave an order to 10 of 11 that really have none. Its competing phases and elements may have used any of our builds. Put on one zero, their energies agreed within 0.13 meV per atom in nine of ten, but about one magnetic run in fifty ended in another state."}, "notes": ["The moments are spins alone, and a site's is that within a sphere whose radius is about 0.4 of its atom's shortest bond.", "The values with spin–orbit coupling rest on a further run, with no atom moved and the spins started along c. All the others leave it out.", "The polarisation is averaged over about 0.1 eV.", "r²SCAN binds monovalent Cu in oxides too weakly against divalent Cu and the metal, by about 0.1 eV for each Cu atom in our test against measurement. So it makes Cu₂O unstable against CuO and Cu, though the real one is stable."], "caution": "Some of these results are doubtful; see the notes after them.", "structure": {"cell": {"a": 7.234}, "sites": [["Bi", "2a", 0, 0, 0], ["Cu", "6b", 0, 0.5, 0.5], ["Ni", "8c", 0.25, 0.25, 0.25], ["O", "24g", 0, 0.1727, 0.3119]], "relaxed_in": "r²SCAN+U (U = 2.4 eV on Ni)", "starting_structure": "a calculated one from the Alexandria database"}, "values": {"magnetic_order": "ferromagnetic", "kind_of_order_is_decided_in_this_method": true, "net_moment_μB_per_formula_unit": 4.0, "magnetisation_T": 0.25, "site_moments_μB": {"Ni": 1.17, "O": -0.07}, "spin_polarisation_at_fermi_level_percent": 99, "whole_band_gap_of_the_insulating_spin_eV": 1.03, "with_spin_orbit": {"sizes_of_spin_moments_μB": {"Ni": 1.17}, "net_spin_moment_μB_per_formula_unit": 4.0}, "without_it_on_the_same_k_points": {"sizes_of_spin_moments_μB": {"Ni": 1.17}, "net_spin_moment_μB_per_formula_unit": 4.0}, "list_of_orders": [{"order": "parallel spins", "energy_meV_per_magnetic_atom": 0}, {"order": "spins opposed in 1/6 of the Ni–Ni pairs at 3.62 Å and 1/3 at 5.12 Å", "energy_meV_per_magnetic_atom": 36}, {"order": "spins opposed in 1/3 of the Ni–Ni pairs at 3.62 Å and half at 5.12 Å", "energy_meV_per_magnetic_atom": 72}, {"order": "spins opposed in 1/3 of the Ni–Ni pairs at 3.62 Å and 2/3 at 5.12 Å", "energy_meV_per_magnetic_atom": 100}, {"order": "spins opposed in all of the Ni–Ni pairs at 3.62 Å and none at 5.12 Å", "energy_meV_per_magnetic_atom": 340}]}, "ground_state": {"method": "r²SCAN+U", "program": "dft", "energy_above_hull_meV_per_atom": 22}, "notes_on_the_results": {"notes": ["By their coarse meshes of k-points, the list's energies can be several meV off.", "This is the lowest state found from 12 collinear starts. The list's distances and energies, per Ni, are from rougher runs with fewer k-points, on the structure relaxed from parallel spins. With the two compared states relaxed and with the full k-points, the best other state of short period (spins opposed in 1/3 of the pairs at 3.62 Å and 2/3 at 5.12 Å) lies 99 meV per Ni higher. An order that turns over less often, as with two layers up and two down, or unevenly, as with one spin in four, lies closer to parallel spins, at +35 meV per Ni with the full k-points, but isn't counted as the best other state. At least one more order whose period is longer than the shortest in its direction lies closer too, and isn't counted either. The list leaves out further states, from +171 up.", "The Ni ions lie on a symmetry axis and, by a rough count from the net moment, may have their d level partly filled, and no run started from a Jahn–Teller distortion that alternates from ion to ion. So r²SCAN+U could have missed a gap that needs such a distortion, or an order of the orbitals or charges.", "The electrons with a U may settle in several states, and this is the lowest that a search found in this cell.", "It is a half-metal, with its gap in the minority spin.", "The crystal comes out as a metal with its U, which suits insulators: a U favours moments, and an order of charges or orbitals that would open a gap can be missed."]}}